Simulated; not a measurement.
{"formula": "Sc3S", "space_group": "Cmcm", "property": "Bader charges", "method": {"name": "r²SCAN, with Bader's analysis of an all-electron density by linearised augmented plane waves (LAPW), on the structure that was relaxed by PAW", "program": "The DFT code, after a first analysis in the DFT code", "known_error": "LAPW is used since a first analysis by PAW showed a very flat density between the atoms. There a small change of the density can create, remove or multiply the electrons outside the atoms, and the DFT code warns that even a small error or strain can change an atom's charge by over 1 e. We give no figure for LAPW's own error, and these values are for one functional, one volume and one k-mesh, and for its default basis. A larger basis can still change or remove a faint maximum."}, "notes": ["Sites are numbered by element in the order of the structure's list, and are given only where an element's atoms differ by 0.05 e or more.", "A Bader charge is not an oxidation state: in a salt it's usually smaller, and in an alloy it also counts how the atoms share the space.", "Our own script averages the atoms' charges, and gives any maximum of the density on a bond between two like atoms of a non-metal or metalloid to those atoms.", "Electrons between the atoms, as in an electride, count as an atom's unless the density has a maximum there."], "caution": "The crystal's structure or ground state is in some doubt; see the notes after the results.", "structure": {"cell": {"a": 3.534, "b": 10.901, "c": 8.306}, "sites": [["Sc", "4c", 0, 0.072, 0.25], ["Sc", "8f", 0, 0.3593, 0.0495], ["S", "4c", 0, 0.7578, 0.25]], "relaxed_in": "r²SCAN", "starting_structure": "a calculated one from the Alexandria database"}, "values": {"mean_charges_e": {"Sc": 0.6, "S": -1.81}, "charges_of_unlike_sites_e": {"Sc1": 0.81, "Sc2": 0.5}, "mean_basin_volumes_Å3": {"Sc": 18.6, "S": 24.1}}, "ground_state": {"method": "r²SCAN", "program": "dft", "energy_above_hull_meV_per_atom": 71, "magnetic_order": "antiferromagnetic", "kind_of_order_is_decided_in_this_method": false}, "notes_on_the_results": {"notes": ["LAPW finds no maxima of the density that belong to no atom, but a small change of the density could create some.", "A run by PAW on the same build, with a cutoff of 700 eV, has no electrons outside the atoms, and the same charges within 0.01 e.", "The LAPW run was spin-polarised, and its cell of 8 atoms ended with an absolute magnetisation of 1.58 μB, for the first analysis's 1.56. Its warning lost_moment compares with the moments that it began with.", "The remaining notes are on the crystal's structure and ground state.", "The magnetic order is undecided, since the lowest states are too close to rank with confidence. DFT often gives a metal weak moments that the real one lacks, so this one's may not be real."]}, "run_times": {"this_property": ["r²SCAN single point with Bader charges (8 atoms, 576 k-points, spin-polarised): 49 s on 16 vCPUs (AMD EPYC).", "r²SCAN all-electron LAPW single point with Bader charges (8 atoms, 576 k-points, spin-polarised): 13 min on 4 vCPUs (Intel Xeon).", "r²SCAN single point with Bader charges (8 atoms, 576 k-points, spin-polarised, 700 eV cutoff): 2.0 min on 4 vCPUs (Intel Xeon).", "Together these used 74 vCPU-minutes."]}}